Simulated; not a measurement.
{"formula": "LaBiO4", "space_group": "C2/c", "property": "point defect", "of": {"defect": "Fe on Bi's site"}, "method": {"name": "HSE06 supercell at one k-point, with the atoms held where r²SCAN left them after a search in PBEsol, and corrected for its size", "program": "VASP 6.6.1, with our DFT code for the band gap and the permittivities, and pydefect 0.10.1 for the correction", "known_error": "Twelve levels of V to Ni in five semiconductors, none an oxide or halide, lay 0.2 eV too near the valence band on average and up to 0.75."}, "notes": ["Charges from +3 to −3 were calculated, in a supercell of 60 atoms whose images lie 10.5 Å apart. There, at one mean-value k-point, away from Γ, VASP relaxed 38 defect structures with PBEsol, and then, with r²SCAN, the best at each charge that the defect held. A relaxation stops, often at its first step in the second functional, once it is predicted to gain under 4 meV more in the first or 8 meV in the second, and that gain is counted. One that runs out of steps may have up to 50 meV left. The size correction (after Kumagai and Oba) uses a static permittivity of 14 to 22 by axis.", "Only the nearest neighbours are listed, so longer bonds may be left out.", "In such a compound of Bi, HSE06's gap may be too wide as well as too narrow, and the levels' depths err with it.", "The remaining notes are on the crystal's structure and ground state.", "The gap in r²SCAN is typically 20 to 30% too narrow, by our tests."], "caution": "Some of these results are doubtful; see the notes after them.", "values": {"host_band_gap_eV": 2.45, "stable_charges": [2, 0, -3], "further_charges_may_be_stable": true, "transition_levels": [{"charges": "+2/0", "above_valence_band_eV": 1.3, "below_conduction_band_eV": 1.16}, {"charges": "0/-3", "above_valence_band_eV": 2.28, "below_conduction_band_eV": 0.17}]}, "structure": {"cell": {"a": 7.433, "b": 11.575, "c": 5.333, "beta": 128.98}, "sites": [["La", "4e", 0, 0.139, 0.25], ["Bi", "4e", 0, 0.5952, 0.25], ["O", "8f", 0.159, 0.2882, 0.6624], ["O", "8f", 0.2306, 0.4706, 0.2215]], "relaxed_in": "r²SCAN", "starting_structure": "a calculated one from the Open Quantum Materials Database"}, "ground_state": {"method": "r²SCAN", "program": "our DFT code", "energy_above_hull_meV_per_atom": 18, "magnetic_order": "none"}, "notes_on_the_results": {"notes": ["VASP then ran HSE06 on seven of the defect's structures and on the perfect cell, with the atoms held. Those are the states that were stable in r²SCAN or might become so, with any other spin that lay lowest in PBEsol but that neither of the two could hold, and the hybrid hasn't tested any other charge. The valence-band top is the perfect cell's highest level, moved by r²SCAN's step from its k-point to the true top, and the gap of 2.5 eV is HSE06's by our DFT code. These values leave out spin–orbit coupling, which widens the ground state's gap by 0.03 eV.", "As the Fermi level rises through the gap, the defect's charge goes from +2 to 0, then −3. (+2/0) lies 1.30 eV above the valence-band top and 1.16 eV below the conduction-band bottom. It takes more than one electron at once (negative U), and there the charge +1 lies 0.17 eV higher. (0/−3) lies 2.28 eV above the valence-band top and 0.17 eV below the conduction-band bottom. It takes more than one electron at once (negative U), and there the charge −1 lies 0.00 eV higher and −2 lies 0.14 eV higher.", "Counting from the valence-band top, the study from r²SCAN's energies, in the same gap, has (+3/+2) at 0.15 eV; (+2/+1) at 0.74 eV; (+1/0) at 1.43 eV; (0/−1) at 2.29 eV; (−1/−3) at 2.33 eV.", "At a charge of −3, with four unpaired electrons and 69% of the atoms' spin on one Fe, it has 6 O at 1.73 to 2.11 Å, where Bi had 6 O at 2.03 to 2.32 Å. At a charge of 0, with three unpaired electrons and 89% of the atoms' spin on one Fe, it has 6 O at 1.74 to 2.13 Å, where Bi had 6 O at 2.03 to 2.32 Å. At a charge of +2, with one unpaired electron and 65% of the atoms' spin on one Fe, it has 6 O at 1.80 to 2.01 Å, where Bi had 6 O at 2.03 to 2.32 Å, and lies 0.6 Å off the site, and one O atom has moved 1.2 Å towards the defect's site, and two O have formed a bond of 1.37 Å.", "At a charge of +2, HSE06 leaves a force of 3.1 eV/Å, net of any in the perfect cell, on an atom, so that state might gain up to some tenths of an eV by relaxing.", "Where Fe has a partly filled d or f shell, its levels are less sure, since its structures and spins come from semilocal functionals, and a hybrid too can misplace such a shell. That near the conduction-band bottom, and at so high a charge, (0/−3) may not lie in the gap at all, given the error of the correction for the cell's size.", "The remaining notes are on the crystal's structure and ground state.", "The crystal lies 18 meV per atom above another structure of this formula, one from our own calculations in space group P2_1/c."]}, "run_times": {"this_property": ["Our DFT code, r²SCAN single point (12 atoms, 48 k-points): 10 s on 4 vCPUs (AMD EPYC).", "Our DFT code, HSE06 single point with band energies (12 atoms, 90 k-points, bands at 1 k-point): 98 s on 16 vCPUs (AMD EPYC).", "Our DFT code, r²SCAN single point with band energies (12 atoms, 128 k-points, bands at 4 k-points): 13 s on 4 vCPUs (AMD EPYC).", "Our DFT code, r²SCAN DFPT Γ-point phonons, permittivity and Born charges with their ground state (12 atoms, 90 k-points, further k-points of its own for the field's response): 91 s on 16 vCPUs (AMD EPYC).", "pydefect, finite-size charge corrections, 47 runs: 2 to 4 s each on 4 vCPUs, summing to 1.9 min.", "Its runs, timed or not, include those on the perfect crystal, and the semilocal search for the defect's structures."]}}